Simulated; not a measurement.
{"formula": "RbNaTiF6", "space_group": "P312", "property": "band gap", "method": {"name": "HSE06, without phonons or spin–orbit coupling, but for the values that name the coupling", "program": "dft", "known_error": "We have no test on such crystals, and in our tests on other compounds of early transition metals HSE06 was usually wider than the measured gap, mostly an edge of absorption, by 0.4 to 1.0 eV."}, "structure": {"cell": {"a": 5.662, "c": 5.769}, "sites": [["Rb", "1a", 0, 0, 0], ["Na", "1d", "1/3", "2/3", 0.5], ["Ti", "1f", "2/3", "1/3", 0.5], ["F", "6l", 0.4051, 0.0521, 0.6858]], "relaxed_in": "r²SCAN", "starting_structure": "a calculated one from the Alexandria database"}, "values": {"band_gap_eV": 7.32, "gap_type": "direct", "valence_top_at": "Γ", "conduction_bottom_at": "Γ", "least_direct_gap_eV": 7.32, "band_gap_with_spin_orbit_eV": 7.31}, "ground_state": {"method": "r²SCAN", "program": "dft", "energy_above_hull_meV_per_atom": 21, "band_gap_eV": 5.64, "magnetic_order": "none"}, "notes_on_the_results": {"notes": ["The valence bands are as high at M, to within 0.01 eV.", "The gap with spin–orbit coupling is HSE06's, less the 0.01 eV that the coupling takes from the gap in r²SCAN on this structure."]}, "run_times": {"this_property": ["HSE06 single point (9 atoms, 4×4×4 k-mesh): 26 s on 16 vCPUs (Intel Xeon).", "r²SCAN+SOC single point with band energies (9 atoms, 4×4×4 k-mesh, with a search for the band edges over many further k-points): 38 s on 16 vCPUs (Intel Xeon).", "Together these used 17 vCPU-minutes.", "Of these, the runs added for a study of the band edges with spin–orbit coupling (methods run: r²SCAN+SOC) used 10 vCPU-minutes.", "A calculation may also rest on runs that weren't added for it."]}}